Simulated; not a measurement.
{"formula": "Ba2Cu2SbO6", "space_group": "C2/m", "property": "orbital make-up of the electronic states", "method": {"name": "r²SCAN+U (U = 3 eV on Cu), with Löwdin's projections of the states", "program": "our DFT code", "known_error": "In our tests on eleven compounds of Cr to Ni, VASP's U, which acts on other orbitals than our DFT code's, gave the d states 1 to 9 points more of the valence edge, in one made the lowest empty state another band's, and moved the d states' centre up by up to 0.4 eV and the anion's p down by up to 0.6 in the five where those were compared, while another choice of orbitals often changes a share by 10 to 60% of itself."}, "notes": ["Our DFT code projects the states on free atoms' orbitals, made orthogonal by Löwdin's method, and our own script averages over energy, so counts and shares are approximate.", "A shell's centre is the mean energy of the middle 80% of its filled states, over all its element's atoms, and its marks are the means around their 10% and 90% points. Its count includes its share of the bonds, so a formally empty shell has one too.", "What a shell has below the lowest energy that is counted, as in the 2s bands of N, O and F, is left out, so its count can be short.", "Energies are from the Fermi level, and states are counted down to −12 eV, or −17 for Ba 5p and Sb 5s. A shell may have gaps between its marks, so its centre is a mean and needn't be a level. Weight in a distant band can pull a mark far out, and the centre too.", "The U lowers the filled states of the shell that it acts on and raises the empty ones, so these figures depend on its size.", "Densities of states are of both spins, and are converged to about 5%, except beside narrow peaks and in dips. Those at the Fermi level are averaged over about 0.1 eV, so beside a steep edge they take in its tail.", "The rest of the states lies in shells that aren't named, such as most elements' outer s, or in no orbital, as between the atoms. Most metals' empty p shells aren't projected on, so their neighbours' counts and shares take in part of that weight.", "The empty d shell of Ba is projected on for the shares, and not for the counts.", "The d shell of Ba is wide enough to take in part of the neighbours' states, so its weight at the Fermi level can be too high.", "These states are calculated without spin–orbit coupling, which would split Ba 5p and Sb 5p.", "The remaining notes are on the crystal's structure and ground state.", "r²SCAN+U can choose the wrong magnetic order, or give one to a crystal that really has none.", "With a U, an order of the d orbitals can distort a crystal far more than it really does."], "caution": "The crystal's structure or ground state is in some doubt; see the notes after the results.", "values": {"filled_shells": {"Ba 5p": {"electrons_per_atom": 5.9, "centre_eV": -11.96, "lower_mark_eV": -12.2, "upper_mark_eV": -11.1}, "Cu 3d": {"electrons_per_atom": 9.5, "centre_eV": -3.18, "lower_mark_eV": -4.9, "upper_mark_eV": -1.2}, "Sb 5s": {"electrons_per_atom": 0.7, "centre_eV": -9.09, "lower_mark_eV": -9.4, "upper_mark_eV": -6.1}, "Sb 5p": {"electrons_per_atom": 1.1, "centre_eV": -5.77, "lower_mark_eV": -6.6, "upper_mark_eV": -2.9}, "O 2p": {"electrons_per_atom": 5.2, "centre_eV": -3.36, "lower_mark_eV": -6.3, "upper_mark_eV": -1.3}}, "states_at_the_fermi_level_per_eV_per_atom": 0.33, "mean_states_per_eV_per_atom_in_ranges_from_the_fermi_level": {"−1.5 to 0 eV": 0.39, "−0.3 to 0 eV": 0.3, "0 to 0.3 eV": 0.27, "0 to 1.5 eV": 0.062}, "shares_at_the_fermi_level_percent": {"Cu 3d": 58, "O 2p": 36, "Ba 5d": 2, "the rest": 4}, "states_at_the_fermi_level_per_eV_per_atom_of_its_element": {"Ba 5d": 0.028, "Cu 3d": 1.06, "Sb 5s": 0.01, "Sb 5p": 0.016, "O 2p": 0.22}}, "structure": {"cell": {"a": 10.343, "b": 5.808, "c": 6.253, "beta": 120.5}, "sites": [["Ba", "4i", 0.222, 0, 0.6885], ["Cu", "4i", 0.4305, 0, 0.2552], ["Sb", "2a", 0, 0, 0], ["O", "4i", 0.2199, 0, 0.1296], ["O", "8j", 0.0393, 0.2325, 0.2637]], "relaxed_in": "r²SCAN+U (U = 3 eV on Cu)", "starting_structure": "a calculated one from the Alexandria database"}, "ground_state": {"method": "r²SCAN+U", "program": "our DFT code", "energy_above_hull_meV_per_atom": 69, "magnetic_order": "ferromagnetic", "kind_of_order_is_decided_in_this_method": false}, "notes_on_the_results": {"notes": ["Within 1.5 eV of the Fermi level the density of states, per eV and atom and averaged over about 0.1 eV, is highest (1.10) at −1.05 eV. It stays above half of that from −1.23 to −0.88 eV. Unaveraged, it is under 0.002, as in a gap or a very light band, from about +0.43 to +1.28 eV.", "The remaining notes are on the crystal's structure and ground state.", "The crystal's relaxation moved far from the starting structure.", "The crystal's relaxation began in space group R-3m with 11 atoms in the primitive cell, and didn't keep that symmetry.", "The magnetic order is undecided, since the lowest states are too close to rank with confidence.", "The electrons with a U may settle in several states, and this is the lowest that a search found in this cell.", "The ground state's Fermi level lies about 0.3 eV above a gap of about 0.4 eV, with 1 electron between them for every 11 atoms, and about 0.4 eV below a gap of about 0.8 eV, with 1 hole between them for every 11 atoms.", "The crystal comes out as a metal with its U, which suits insulators: a U favours moments, and an order of charges or orbitals that would open a gap can be missed."]}, "run_times": {"this_property": ["Our DFT code, r²SCAN+U single point with density of states, 2 runs (11 atoms, 448 k-points, 2,700-point k-mesh for the density of states, spin-polarised): 1.7 to 2.1 min each on 16 vCPUs (AMD EPYC).", "Of these, the runs added for the analysis of the shells (methods run: r²SCAN+U) used 28 vCPU-minutes.", "Of these, the runs added for the analysis of the Fermi level (methods run: r²SCAN+U) used 34 vCPU-minutes.", "A calculation may also rest on runs that weren't added for it."]}}